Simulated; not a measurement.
{"formula": "Sc5Fe2Au", "space_group": "I4/mcm", "property": "electric field gradients and quadrupole couplings", "method": {"name": "r²SCAN", "program": "dft", "known_error": "These runs use the DFT code's usual PAW data, as the ground state did."}, "notes": ["The gradients are for atoms at rest. Vzz is the tensor's principal value of largest size. A coupling is the size of eQVzz/h, for the isotope's tabulated quadrupole moment Q (Stone, IAEA, INDC(NDS)-0833, 2021). A site's number counts its element's sites in the structure's order.", "Spin–orbit coupling is left out, which can move the gradients at and beside Au. In our tests it moved some heavy elements' by next to nothing, and Bi's in Bi₂Se₃ by over half.", "The gradients are those of the magnetic state, whose order, uneven filling of the orbitals or slight distortion can give a site a gradient or an asymmetry that the structure's symmetry forbids. Where it makes a site's atoms differ, the largest is given. An NQR line leaves out the hyperfine field of that order, which would split it.", "The remaining notes are on the crystal's structure and ground state.", "r²SCAN puts the magnetic metals Cr, Fe and Co too low in energy beside many of their compounds, so one that has been made can seem unstable, most of all where that element is among its competing phases.", "r²SCAN can give a metal moments that are too large, or that the real one lacks, and can choose the wrong order."], "caution": "Some of these results are doubtful; see the notes after them.", "values": {"sites": {"Sc1": {"Vzz_1e21_V_per_m2": 3.67, "asymmetry": 0.0, "isotope": "45Sc", "quadrupole_coupling_size_MHz": 19.5, "highest_NQR_line_MHz": 4.18}, "Sc2": {"Vzz_1e21_V_per_m2": 1.47, "asymmetry": 0.41, "isotope": "45Sc", "quadrupole_coupling_size_MHz": 7.82, "highest_NQR_line_MHz": 1.65}, "Fe": {"Vzz_1e21_V_per_m2": -2.95, "asymmetry": 0.21}, "Au": {"Vzz_1e21_V_per_m2": 3.97, "asymmetry": 0.0, "Vzz_axis": "along c", "isotope": "197Au", "quadrupole_coupling_size_MHz": 52.5, "highest_NQR_line_MHz": 26.3}}}, "structure": {"cell": {"a": 6.868, "c": 13.468}, "sites": [["Sc", "4c", 0, 0, 0], ["Sc", "16l", 0.1743, 0.6743, 0.1427], ["Fe", "8h", 0.3847, 0.8847, 0], ["Au", "4a", 0, 0, 0.25]], "relaxed_in": "r²SCAN", "starting_structure": "a guess, made by putting other elements into a known structure and scaling its cell"}, "ground_state": {"method": "r²SCAN", "program": "dft", "energy_above_hull_meV_per_atom": 89, "magnetic_order": "ferromagnetic"}, "notes_on_the_results": {"notes": ["By Löwdin's projections in the DFT code, Au's d orbitals hold 9.56 electrons, and dxy + dx²−y² − (dxz + dyz)/2 − dz² is 0.00, with z along the axis of Vzz. These counts move charge from anions to cations, so they compare only between sites with like neighbours, and to about 0.03 electron. A positive imbalance makes Vzz more positive, but uneven p orbitals, which aren't counted, often outweigh it.", "The gradient at Au is less sure than the known error says. Those of linear gold(I) were 11 to 38% too small, and those of square-planar gold(III) up to 1.9 mm/s off, most of all where the measured one is near zero.", "At Sc1, Sc2 and Fe, a coarser mesh of k-points may change the gradient by up to a quarter, or by 0.04 × 10²¹ V/m² where it is small."]}, "run_times": {"this_property": ["r²SCAN single point with electric field gradients (16 atoms, 600 k-points, spin-polarised): 75 s on 16 vCPUs (Intel Xeon).", "r²SCAN single point with electric field gradients on a coarser k-mesh as a check (16 atoms, 288 k-points, spin-polarised): 3.3 min on 4 vCPUs (Intel Xeon).", "r²SCAN single point (16 atoms, 288 k-points, spin-polarised): 35 s on 16 vCPUs (AMD EPYC).", "Together these used 42 vCPU-minutes."]}}